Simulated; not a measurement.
{"formula": "K4CrO5", "space_group": "I4", "property": "relaxed structure and formation energy", "method": {"name": "r²SCAN", "program": "dft", "known_error": "On oxides and halides in our tests, it missed measured formation enthalpies by 0.07 eV per atom and volumes by 1% on average. Its competing phases and elements may have used any of our builds. Put on one zero, their energies agreed within 0.13 meV per atom in nine of ten, but about one magnetic run in fifty ended in another state."}, "notes": ["A learned potential took the relaxation's first steps, and DFT finished it. No distortion of lower symmetry was looked for, except any that an order of spins or orbitals brings, so the crystal may be unstable against one.", "The hull is built from a list of measured and predicted phases of these elements, in the same method. Most of those were relaxed by a learned potential and then loosely by DFT, which in a few left the potential's cell as it was.", "In our tests the cohesive energies of 22 transition metals missed by 0.4 eV per atom on average, and a compound carries its elements' errors in proportion.", "A label such as O1 counts that element's sites, in the structure's order.", "The formation energy is relative to bcc K, antiferromagnetic bcc Cr and O₂ molecules.", "Our list of phases has no other structure of this formula, so none was compared.", "The gap in r²SCAN is typically 20 to 30% too narrow, by our tests."], "structure": {"cell": {"a": 7.848, "c": 5.413}, "sites": [["K", "8c", 0.1011, 0.2978, 0], ["Cr", "2a", 0, 0, 0.4404], ["O", "2a", 0, 0, 0.1335], ["O", "8c", 0.0685, 0.2121, 0.5148]], "relaxed_in": "r²SCAN", "before_relaxation": {"source": "a calculated one from the Alexandria database", "space_group": "I4", "cell": {"a": 8.025, "c": 5.51}, "sites": [["K", "8c", 0.1083, 0.2942, 0], ["Cr", "2a", 0, 0, 0.4425], ["O", "2a", 0, 0, 0.1348], ["O", "8c", 0.0652, 0.2117, 0.5161]]}}, "values": {"formation_energy_eV_per_atom": -1.774, "energy_above_hull_meV_per_atom": 92, "cohesive_energy_eV_per_atom": 3.88, "band_gap_eV": 1.5, "gap_is_direct": false, "least_direct_gap_eV": 1.52, "density_g_per_cm3": 2.87, "volume_Å3_per_atom": 16.67, "magnetic_order": "none", "dimensions_of_bonding": 3, "is_polar": true, "nearest_neighbours_Å": {"Cr–O": 1.66, "K–O": 2.57}, "neighbours": {"K": "6 O (5 at 2.57 to 2.88 and 1 at 3.23 Å)", "Cr": "5 O (1 at 1.66 and 4 at 1.79 Å) [CrO₅ square pyramid]", "O1": "1 Cr at 1.66 Å and 4 K at 2.57 Å", "O2": "1 Cr at 1.79 Å and 5 K (4 at 2.58 to 2.88 and 1 at 3.23 Å)"}, "shortest_distances_of_other_pairs_Å": {"K–Cr": 3.43, "K–K": 3.49}, "lowest_mixture_of_other_formulas": [{"formula": "K3CrO4", "space_group": "Pnma", "share_of_atoms": 0.8, "formation_energy_eV_per_atom": -2.037, "structure_is_from": "Alexandria"}, {"formula": "K2O2", "space_group": "Cmce", "share_of_atoms": 0.2, "formation_energy_eV_per_atom": -1.18, "structure_is_from": "the Materials Project"}], "energy_above_that_mixture_meV_per_atom": 92}, "notes_on_the_results": {"notes": ["No moments survive from a start with parallel spins.", "The band gap is indirect, from the zone-boundary point k = (1, 0, 0) to the zone-boundary point k = (0.5, 0, 0.5). The least direct gap lies at a point near k = (0.25, 0.67, 0). Here k is in the reciprocal axes of the conventional cell."]}, "run_times": {"relaxation_and_ground_state": ["The learned potential PET-OMat, first guess at the structure, which DFT may not use (10 atoms): 12 s on 4 vCPUs (AMD EPYC).", "r²SCAN single point, 2 runs (10 atoms): 13 s (256 k-points) and 15 s (48 k-points, spin-polarised) on 4 vCPUs (Intel Xeon).", "r²SCAN relaxation (10 atoms, 48 k-points, 7 steps): 16 s on 4 vCPUs (Intel Xeon).", "r²SCAN single point with band energies, 2 runs (10 atoms, 48 k-points): 10 s (bands at 43 k-points) and 18 s (bands at 62 k-points) on 4 vCPUs (Intel Xeon).", "Together these used 5.6 vCPU-minutes."]}}